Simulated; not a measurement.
{"material": "Tb on ZnTe(001)", "family": "semiconductors under one contact", "design": {"semiconductor": "ZnTe", "face": "(001)", "contact": "Tb"}, "name": "Tb on ZnTe(001)", "semiconductor": "ZnTe", "semiconductor_face": "(001)", "contact": "Tb", "contact_structure": "hcp", "contact_space_group": "P6_3/mmc", "spin": "none, so any magnetic order is left out", "terminating_element": null, "segregated_element": null, "method": "Periodic cells of alternating semiconductor and contact, each with two interfaces and its own orientation of the contact, which takes the strain. The learned potential PET-MAD chose each cell's endings and arrangement. Our DFT code then relaxed all but the semiconductor's middle in r²SCAN (PAW, 480 eV). A barrier joins r²SCAN's Fermi level to the bulk's HSE06 band edges through the electrostatic potential in that middle, with spin–orbit coupling in the valence edge. It and the interface energy are means of the cell's two interfaces. The interface energy is against the bulk semiconductor and the strained contact, whose strain energy is the learned potential's, at the chemical potentials given, which are in the middle of any range that is left free, and against the pure element for any added atoms. That with no reservoir has each cell at the potentials that favour it least, of those that the two crystals allow. A relaxation has settled once its forces are under 0.12 eV/Å and the next step promises under 0.03 eV, or once they are under 0.35 eV/Å and two steps have gained under 0.03 eV.", "check_against_measurements": {"summary": "The calculated electron barriers were compared with 84 published values, for cleanly laid metals and a few silicides on 16 semiconductors, and their difference between two semiconductors under one contact was 0.42 eV off (root mean square), or 0.38 eV without two partly finished cases. Diamond, SiC, GaN and ZnO were then set aside, as their barriers had been 0.6 to 1.2 eV off in separate checks of changing the contact, and on the other eleven it was 0.30 eV off, against 0.58 eV for predicting none, with barriers that were 0.16 eV too low on average, and nearly 0.4 eV on ZnS, ZnTe and CdTe. The difference between two contacts on one III–V crystal was worse than predicting none, and so was that between two nitrides or other such compounds on Si or Ge. On Ge, counting a later comparison, six of the seven contacts that were calculated under 0.35 eV measure 0.49 to 0.60. The ordered alloys, InAs, GaSb, AlSb, AlP, BP, BAs, BeTe, CdSe, the polar faces of CdS, compound contacts on any of these but Si and Ge, hole barriers, interface energies and the effect of changing the face are unchecked.", "properties": {"electron barrier": {"bar": "missed, with an error in a change of 0.42 eV, against a bar of 0.40 and 1.50 for predicting no change, once two partly finished cases are counted", "least_change_taken_as_resolved": "0.45 eV"}}, "failed": {"a barrier's change between two contacts on one III–V crystal": "an error in a change of 0.22 eV, against a bar of 0.40 and 0.17 for predicting no change", "a barrier's change between two nitrides or other such compounds on Si or Ge": "an error in a change of 0.36 eV, against a bar of 0.40 and 0.26 for predicting no change"}}, "notes": ["the 4f electrons of Tb are held in the core, as for a trivalent atom", "every interface is clean and at 0 K; the search lets the outer 3 to 4 Å of each crystal mix, which for a reactive metal can take up most or all of the contact, as that may be only 11 Å thick", "the search is short and can miss the lowest arrangement, and the barriers have no image lowering or band bending", "the k-mesh is shifted to leave out the zone's centre, so states at a band's very edge aren't sampled; a negative barrier means that the Fermi level lies in the band, and its size is rough", "VASP supplied the band edges' small steps from the k-mesh to the true extrema, and the spin–orbit shift", "the learned potential was given Y in place of Tb"], "caution": "Some of these results are doubtful; see the notes after them.", "electron_barrier_eV": 0.87, "hole_barrier_eV": 1.09, "hse06_band_gap_eV": 1.96, "interface_energy_J_per_m2": -2.04, "interface_energy_with_no_reservoir_J_per_m2": -1.55, "values_are": "means over the cells", "cells_without_a_result": 0, "barrier_standard_error_eV": 0.2, "barrier_standard_error_is": "from the difference between a cell's two interfaces", "chemical_potentials_against_the_elements_eV": {"Zn": -0.57, "Te": -0.57, "Tb": 0.0}, "cells": [{"contact_face": "(0001)", "contact_strains_percent": [0.4, -3.3], "area_angstrom2": 56.1, "formula": "Tb24Te30Zn24", "electron_barrier_eV": 0.87, "hole_barrier_eV": 1.09, "interface_energy_J_per_m2": -2.04, "rough_electron_barriers_at_the_semiconductors_upper_and_lower_faces_from_the_field_in_its_middle_eV": [0.66, 1.07], "k_mesh": [6, 4, 1], "largest_force_eV_per_angstrom": 0.115, "relaxation_settled": true, "thickest_mixed_layer_angstrom": 4.6, "contact_atoms": 24, "contact_atoms_over_3.6_angstrom_from_the_semiconductors": 6, "structure_from_the_learned_potential": {"lattice_angstrom": [[4.324, 4.324, 0.0], [-8.647, 4.324, 0.0], [-3.801, 1.226, 41.416]], "species": ["Tb", "Tb", "Tb", "Tb", "Tb", "Te", "Tb", "Tb", "Tb", "Tb", "Te", "Zn", "Te", "Zn", "Te", "Tb", "Tb", "Zn", "Te", "Te", "Te", "Zn", "Zn", "Zn", "Te", "Te", "Te", "Zn", "Zn", "Zn", "Te", "Te", "Te", "Zn", "Zn", "Zn", "Te", "Te", "Te", "Zn", "Zn", "Zn", "Te", "Te", "Te", "Zn", "Zn", "Zn", "Te", "Te", "Te", "Zn", "Zn", "Zn", "Te", "Te", "Te", "Zn", "Zn", "Te", "Te", "Zn", "Tb", "Tb", "Tb", "Te", "Te", "Te", "Tb", "Tb", "Tb", "Tb", "Tb", "Tb", "Tb", "Tb", "Tb", "Tb"], "cartesian_positions_angstrom": [[0.85, 3.756, -19.38], [-1.55, 6.506, -19.303], [-0.059, 0.154, -19.408], [-5.327, 5.52, -19.15], [-2.5, 3.155, -18.751], [2.588, 3.227, -16.775], [-3.158, 6.467, -16.276], [0.273, 5.278, -16.185], [0.0, 1.515, -16.378], [-5.342, 4.308, -15.707], [-2.246, 3.442, -15.568], [-7.786, 4.25, -14.085], [0.587, 4.99, -13.153], [-1.054, 1.468, -13.488], [-4.453, 5.96, -13.293], [-1.758, 6.724, -12.228], [1.454, 2.196, -12.079], [-1.635, 2.138, -11.229], [-2.176, 4.457, -10.055], [-6.512, 4.363, -9.976], [2.184, 4.235, -9.842], [-4.296, 4.356, -8.452], [-0.05, 4.35, -8.413], [-4.318, 8.602, -8.332], [-4.311, 6.452, -6.858], [-0.008, 2.171, -6.888], [-0.006, 6.515, -6.909], [-2.162, 2.162, -5.35], [-2.162, 6.486, -5.35], [2.162, 2.162, -5.35], [-2.162, 4.324, -3.822], [-6.486, 4.324, -3.822], [2.162, 4.324, -3.822], [0.0, 0.0, -2.293], [0.0, 4.324, -2.293], [-4.324, 4.324, -2.293], [0.0, 2.162, -0.764], [0.0, 6.486, -0.764], [-4.324, 6.486, -0.764], [-2.162, 6.486, 0.764], [2.162, 2.162, 0.764], [-2.162, 2.162, 0.764], [-6.486, 4.324, 2.293], [2.162, 4.324, 2.293], [-2.162, 4.324, 2.293], [0.0, 4.324, 3.822], [-4.324, 4.324, 3.822], [0.0, 0.0, 3.822], [0.0, 6.486, 5.35], [-4.324, 6.486, 5.35], [0.0, 2.162, 5.35], [2.163, 2.282, 6.844], [-2.162, 2.169, 6.911], [-2.166, 6.362, 6.841], [-6.33, 4.311, 8.223], [1.902, 4.352, 8.471], [-2.072, 4.311, 8.511], [4.312, 4.341, 9.264], [-4.297, 3.963, 9.909], [0.016, 2.068, 11.03], [-4.248, 6.623, 11.102], [-4.167, 2.145, 11.614], [-1.952, 4.418, 11.679], [2.134, 4.282, 11.878], [-6.443, 4.443, 11.879], [-1.795, 6.567, 14.041], [-2.233, 2.42, 14.04], [2.069, 2.114, 14.244], [-2.984, 4.84, 16.271], [-6.429, 4.165, 16.431], [-0.269, 2.364, 16.415], [0.374, 5.858, 16.394], [3.151, 3.295, 16.737], [-0.992, 4.328, 19.192], [-1.876, 0.978, 19.253], [-3.471, 6.942, 19.261], [-4.478, 3.538, 19.245], [1.614, 1.742, 19.437]]}, "structure_relaxed_in_r2scan": {"lattice_angstrom": [[4.324, 4.324, 0.0], [-8.647, 4.324, 0.0], [-3.793, 1.228, 41.383]], "species": ["Tb", "Tb", "Tb", "Tb", "Tb", "Te", "Tb", "Tb", "Tb", "Tb", "Te", "Zn", "Te", "Zn", "Te", "Tb", "Tb", "Zn", "Te", "Te", "Te", "Zn", "Zn", "Zn", "Te", "Te", "Te", "Zn", "Zn", "Zn", "Te", "Te", "Te", "Zn", "Zn", "Zn", "Te", "Te", "Te", "Zn", "Zn", "Zn", "Te", "Te", "Te", "Zn", "Zn", "Zn", "Te", "Te", "Te", "Zn", "Zn", "Zn", "Te", "Te", "Te", "Zn", "Zn", "Te", "Te", "Zn", "Tb", "Tb", "Tb", "Te", "Te", "Te", "Tb", "Tb", "Tb", "Tb", "Tb", "Tb", "Tb", "Tb", "Tb", "Tb"], "cartesian_positions_angstrom": [[0.833, 3.811, -19.325], [-1.593, 6.529, -19.324], [-0.078, 0.218, -19.452], [-5.296, 5.53, -19.133], [-2.5, 3.206, -18.698], [2.565, 3.188, -16.726], [-3.144, 6.479, -16.301], [0.204, 5.304, -16.189], [-0.036, 1.472, -16.42], [-5.356, 4.343, -15.702], [-2.243, 3.433, -15.509], [-7.726, 4.26, -14.076], [0.637, 4.945, -13.136], [-1.065, 1.527, -13.518], [-4.457, 6.093, -13.349], [-1.729, 6.681, -12.271], [1.465, 2.169, -12.079], [-1.608, 2.101, -11.226], [-2.178, 4.432, -10.058], [-6.506, 4.326, -9.975], [2.187, 4.217, -9.813], [-4.299, 4.344, -8.466], [-0.048, 4.344, -8.422], [-4.312, 8.586, -8.333], [-4.311, 6.439, -6.843], [-0.007, 2.162, -6.88], [-0.005, 6.509, -6.896], [-2.162, 2.162, -5.35], [-2.162, 6.486, -5.35], [2.162, 2.162, -5.35], [-2.162, 4.324, -3.822], [-6.486, 4.324, -3.822], [2.162, 4.324, -3.822], [0.0, 0.0, -2.293], [0.0, 4.324, -2.293], [-4.324, 4.324, -2.293], [0.0, 2.162, -0.764], [0.0, 6.486, -0.764], [-4.324, 6.486, -0.764], [-2.162, 6.486, 0.764], [2.162, 2.162, 0.764], [-2.162, 2.162, 0.764], [-6.486, 4.324, 2.293], [2.162, 4.324, 2.293], [-2.162, 4.324, 2.293], [0.0, 4.324, 3.822], [-4.324, 4.324, 3.822], [0.0, 0.0, 3.822], [0.0, 6.486, 5.35], [-4.324, 6.486, 5.35], [0.0, 2.162, 5.35], [2.167, 2.284, 6.861], [-2.16, 2.178, 6.922], [-2.171, 6.366, 6.857], [-6.332, 4.312, 8.248], [1.916, 4.359, 8.464], [-2.049, 4.32, 8.496], [4.313, 4.353, 9.305], [-4.263, 3.914, 9.865], [0.005, 2.098, 11.024], [-4.258, 6.597, 11.104], [-4.174, 2.081, 11.554], [-1.965, 4.408, 11.758], [2.158, 4.307, 11.905], [-6.483, 4.435, 11.888], [-1.798, 6.563, 14.06], [-2.298, 2.413, 14.063], [1.994, 2.095, 14.21], [-2.969, 4.846, 16.319], [-6.408, 4.21, 16.413], [-0.261, 2.392, 16.428], [0.358, 5.852, 16.494], [3.194, 3.358, 16.618], [-1.032, 4.301, 19.283], [-1.848, 0.951, 19.244], [-3.451, 6.958, 19.23], [-4.499, 3.563, 19.255], [1.632, 1.748, 19.376]]}}], "notes_on_the_results": {"known_limit": "Where our DFT code holds a lanthanide's 4f shell in the core, it uses pslibrary's PAW files with an added f projector. That projector was set by agreement with VASP, so a repeat in VASP isn't wholly independent. ", "notes": ["in cell 1 the two interfaces together are rich in the semiconductor's anions, as the search could choose among a face's endings and add atoms; a real contact with fewer to draw on could have another barrier", "in its cell the two crystals have mixed, so the interface isn't abrupt: the barrier there is that of the mixed layer found, and not of the contact's own crystal and face, and the interface energy includes the heat of that reaction, as far as this thin cell and short search let it go", "the search could add or remove atoms at the chemical potentials given, as if from a reservoir, and the interface energy includes what that gained; had the two crystals been their only source, with pure elements left over, the same cells would give −1.55 J/m², or less if those elements reacted in turn", "the calculated gap is 0.2 to 0.4 eV narrower than the measured one"]}, "run_times": ["structure search with the learned potential PET-MAD (78 atoms): 487 s on 16 vCPUs (AMD EPYC).", "r²SCAN relaxation in our DFT code (78 atoms): 104 s on 16 vCPUs (AMD EPYC).", "r²SCAN single point in our DFT code (78 atoms): 723 s on 16 vCPUs (AMD EPYC)."]}